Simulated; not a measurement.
{"formula": "C18H20CoN4O6", "space_group": "P-1", "property": "refractive index and optical absorption", "method": {"name": "r²SCAN+rVV10 by independent particles, moved to HSE06's gap, without excitons, local fields, phonons or spin–orbit coupling", "program": "dft", "known_error": "We have no test on magnets, and in our tests on 54 other crystals with direct gaps over 1.2 eV, it missed the refractive index measured below the gap by 3% on average."}, "notes": ["The onsets share the error of HSE06's gap. In our tests on 44 magnetic insulators of 3d metals, HSE06 missed the measured gap, mostly an edge of absorption, by 0.7 eV on average, and was usually too wide.", "Coordinates of k are in the reciprocal axes of the conventional cell.", "The remaining notes are on the crystal's structure and ground state.", "Without a U, the gap in r²SCAN+rVV10 of a compound with moments on an open d shell can be several times too narrow.", "r²SCAN+rVV10 can choose the wrong magnetic order, or give one to a crystal that really has none."], "caution": "Some of these results are doubtful; see the notes after them.", "structure": {"cell": {"a": 6.878, "b": 8.55, "c": 8.764, "alpha": 101.4, "beta": 113.14, "gamma": 103.94}, "sites": [["N", "2i", 0.1297, 0.9864, 0.2542], ["N", "2i", 0.2664, 0.0654, 0.5445], ["H", "2i", 0.0682, 0.6479, 0.0715], ["H", "2i", 0.1678, 0.4479, 0.2355], ["H", "2i", 0.1806, 0.2349, 0.4011], ["H", "2i", 0.2781, 0.9775, 0.9033], ["H", "2i", 0.3231, 0.5389, 0.5578], ["H", "2i", 0.3142, 0.8452, 1.0019], ["H", "2i", 0.3213, 0.1374, 0.6714], ["H", "2i", 0.3015, 0.5189, 0.8538], ["H", "2i", 0.3829, 0.8296, 0.7271], ["H", "2i", 0.4781, 0.5395, 0.1698], ["Co", "1a", 0, 0, 0], ["C", "2i", 0.1348, 0.6863, 0.2129], ["C", "2i", 0.1668, 0.8498, 0.3082], ["C", "2i", 0.1901, 0.5758, 0.3056], ["C", "2i", 0.1911, 0.1107, 0.3988], ["C", "2i", 0.2537, 0.8987, 0.4922], ["C", "2i", 0.2775, 0.6271, 0.489], ["C", "2i", 0.3116, 0.7895, 0.5857], ["C", "2i", 0.3798, 0.2798, 0.0179], ["C", "2i", 0.4802, 0.5332, 0.9222], ["O", "2i", 0.1961, 0.8776, 0.9235], ["O", "2i", 0.2492, 0.2369, 0.0818], ["O", "2i", 0.4052, 0.1758, 0.9074]], "relaxed_in": "r²SCAN+rVV10", "starting_structure": "a measured one from the Crystallography Open Database"}, "values": {"refractive_index_at_long_wavelengths": 1.68, "electronic_permittivity": 2.83, "refractive_index_at_589_nm": 1.7, "refractive_index_at_589_nm_by_polarisation": {"at 21° from a": 1.53, "at 14° from c": 1.75, "at 9° from b": 1.82}, "birefringence_at_long_wavelengths": 0.265, "birefringence_at_589_nm": 0.284, "abbe_number": 43, "onset_of_direct_absorption_at_1_per_μm_eV": 5.22, "onset_above_band_gap_eV": 1.01, "onset_of_direct_absorption_at_10_per_μm_eV": 6.39, "direct_absorption_at_589_nm_per_μm": 0, "efficiency_of_an_ideal_solar_cell_0.5_μm_thick_by_direct_absorption_percent": 0.0}, "ground_state": {"method": "r²SCAN+rVV10", "program": "dft", "energy_above_hull_meV_per_atom": 137, "magnetic_order": "ferromagnetic", "kind_of_order_is_decided_in_this_method": false}, "notes_on_the_results": {"notes": ["Every transition is moved up by 2.47 eV, which makes the least direct gap 4.21 eV, as in HSE06. That is also its band gap.", "The transition across r²SCAN+rVV10's least direct gap, at the zone-boundary point k = (0.5, −0.5, 0), is forbidden or nearly so: its Kane energy 2|p|²/m is under 0.01 eV. The first transition at that point whose mean Kane energy is 1 eV or more lies 2.27 eV higher.", "Direct absorption that is under 1 per μm, but can still matter in a thick piece, begins at the least direct gap of 4.21 eV.", "Some polarisation reaches 1 per μm at 5.13 eV, and at 6.24 eV all of them do, a spread of 1.11 eV. The first polarisation lies at 25° from c and the last at 37° from a, 83° apart. In between, the strongest absorption falls back to 0.74 per μm, at 6.02 eV.", "Up to 11 eV, the mean ε₂, smoothed, has peaks of 5.6 at 7.0 eV, 3.9 at 8.0 eV, 1.5 at 9.4 eV and 1.8 at 10.6 eV.", "The shift exceeds the gap that it corrects, so the strength of the absorption near the edge is uncertain. Where that absorption is strong, the index is uncertain too, even at long wavelengths. In a magnet one shift for all transitions is crude, and those within an ion's own shell, which colour many such crystals, are missing. Local fields would lower the index and the absorption most for light polarised perpendicular to its chains.", "The remaining notes are on the crystal's structure and ground state.", "The magnetic order is undecided, since the lowest states are too close to rank with confidence."]}, "run_times": {"this_property": ["HSE06 single point with band energies (49 atoms, 3×3×3 k-mesh, bands at 7 k-points, spin-polarised): 88 s on 32 vCPUs (AMD EPYC).", "r²SCAN+rVV10 single point with independent-particle optics, 2 runs (49 atoms, 120 k-points, spin-polarised): 3.2 min (1 k-point for the optics, 67 empty bands) and 36 min (116 empty bands) on 16 vCPUs (AMD EPYC).", "Together these used 11 vCPU-hours."]}}